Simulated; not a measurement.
{"formula": "La2Co7", "space_group": "P6_3/mmc", "property": "orbital make-up of the electronic states", "method": {"name": "r²SCAN, with Löwdin's projections of the states", "program": "our DFT code", "known_error": "In our tests on 61 crystals, our DFT code and VASP agreed within 0.05 eV on a centre and 1 point on a share nine times in ten, but another choice of orbitals often changes a share by 10 to 60% of itself, and typically moves a centre by 0.1 eV, or by 0.3 for an early metal's d and 0.7 for a metal's p."}, "notes": ["Our DFT code projects the states on free atoms' orbitals, made orthogonal by Löwdin's method, and our own script averages over energy, so counts and shares are approximate.", "A shell's centre is the mean energy of the middle 80% of its filled states, over all its element's atoms, and its marks are the means around their 10% and 90% points. Its count includes its share of the bonds, so a formally empty shell has one too.", "Energies are from the Fermi level, and states are counted down to −12 eV, or −17 for La 5d. A shell may have gaps between its marks, so its centre is a mean and needn't be a level. Weight in a distant band can pull a mark far out, and the centre too.", "Densities of states are of both spins, and are converged to about 5%, except beside narrow peaks and in dips. Those at the Fermi level are averaged over about 0.1 eV, so beside a steep edge they take in its tail.", "The rest of the states lies in shells that aren't named, such as most elements' outer s, or in no orbital, as between the atoms. Most metals' empty p shells aren't projected on, so their neighbours' counts and shares take in part of that weight.", "The d shell of La is wide enough to take in part of the neighbours' states, so its weight in the filled states and at the Fermi level can be too high.", "The f shell of La is empty in the free atom, so its count is mixed in from other states, and its weight in the filled states and at the Fermi level depends much on the projection.", "The remaining notes are on the crystal's structure and ground state.", "r²SCAN puts the magnetic metals Cr, Fe and Co too low in energy beside many of their compounds, so one that has been made can seem unstable, most of all where that element is among its competing phases.", "r²SCAN can give a metal moments that are too large, or that the real one lacks, and can choose the wrong order."], "caution": "The crystal's structure or ground state is in some doubt; see the notes after the results.", "structure": {"cell": {"a": 5.166, "c": 23.999}, "sites": [["La", "4f", "1/3", "2/3", 0.0246], ["La", "4f", "1/3", "2/3", 0.172], ["Co", "2a", 0, 0, 0], ["Co", "4e", 0, 0, 0.1745], ["Co", "4f", "1/3", "2/3", 0.6647], ["Co", "6h", 0.8311, 0.6622, 0.25], ["Co", "12k", 0.1577, 0.3154, 0.5903]], "relaxed_in": "r²SCAN", "starting_structure": "a calculated one from the Open Quantum Materials Database"}, "values": {"filled_shells": {"La 5d": {"electrons_per_atom": 2.6, "centre_eV": -2.69, "lower_mark_eV": -5.1, "upper_mark_eV": -0.6}, "La 4f": {"electrons_per_atom": 0.2, "centre_eV": -1.8, "lower_mark_eV": -3.7, "upper_mark_eV": -0.3}, "Co 3d": {"electrons_per_atom": 7.8, "centre_eV": -2.5, "lower_mark_eV": -4.2, "upper_mark_eV": -0.8}}, "states_at_the_fermi_level_per_eV_per_atom": 1.0, "mean_states_per_eV_per_atom_in_ranges_from_the_fermi_level": {"−1.5 to 0 eV": 1.05, "−0.3 to 0 eV": 0.8, "0 to 0.3 eV": 1.07, "0 to 1.5 eV": 1.1}, "shares_at_the_fermi_level_percent": {"Co 3d": 79, "La 5d": 9, "La 4f": 2, "the rest": 10}, "states_at_the_fermi_level_per_eV_per_atom_of_its_element": {"La 5d": 0.39, "La 4f": 0.098, "Co 3d": 1.01}}, "ground_state": {"method": "r²SCAN", "program": "our DFT code", "energy_above_hull_meV_per_atom": 97, "magnetic_order": "ferromagnetic"}, "notes_on_the_results": {"notes": ["Within 1.5 eV of the Fermi level the density of states, per eV and atom and averaged over about 0.1 eV, is highest (1.50) at −1.30 eV. Within 1.5 eV of the Fermi level it is lowest (0.74) at −0.20 eV.", "The remaining notes are on the crystal's structure and ground state.", "Another structure of this formula, one from the Materials Project in space group R-3m, lies 7 meV per atom below the crystal."]}, "run_times": {"this_property": ["Our DFT code, r²SCAN single point with density of states (36 atoms, 192 k-points, 675-point k-mesh for the density of states, spin-polarised): 6.4 min on 16 vCPUs (AMD EPYC)."]}}